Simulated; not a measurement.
{"material": "amorphous SiO₂/largely crystalline HfO₂ with an oxide layer of 75% Ti and 25% Mg", "family": "dipole layers between amorphous silica and largely crystalline hafnia", "design": {"dopant": "Mg", "codopant": "Ti", "share": 75}, "added_cations_1e14_per_cm2": {"Mg": 1.81, "Ti": 5.44}, "method": "Learned potentials made this structure. NEP89 quenched the two films, and PET-MAD relaxed them, and then, with every mass set to 25 u, melted the middle of the stack at 5000 K, held it at 3200 K for 4.5 ps, cooled it to 1400 K in 9 ps and then to 100 K, and relaxed it. r²SCAN at 500 eV (PAW, Γ point, dipole correction) then relaxed it for up to 12 steps, towards 0.12 eV/Å. Atoms tagged 0 stayed where the potentials put them, and those tagged 2 moved as one body. The undoped stacks' and crystalline oxides' values were calculated beforehand in the DFT code, with the same PAW files. A threshold shift is the vacuum step of a blank, which is the same stack with a layer of HfO₂, less this stack's.", "check_against_measurements": "This method missed its check: for six elements, differences between mean shifts were 0.32 V off, where 0.25 was allowed and predicting no change gives 0.44. That supports a large change's direction, and not its size. The other quantities are unchecked. Measured with Ti alone, in other stacks: about +0.25 V for 1 nm of its oxide (Maeng et al., Applied Physics Letters 96, 082905, 2010).", "limits": "There is no silicon channel, gate metal or fixed charge, and the layer was put at the interface by hand. The potentials have no explicit long-range electrostatics. PET-MAD's energies favour large dipoles more than r²SCAN's do, so it probably exaggerates differences between layers. The slab's free faces can set its gap. The melt's height is fixed by an assumed volume for each oxide, which the added thickness mostly repeats.", "note": "This is one small glass. Its step scatters from glass to glass by 0.6 to 1.2 V, depending on the layer, so only the mean of many is a prediction. A state's shares are as the DFT code divides it among the atoms, and another division would give other shares.", "zero_of_the_shifts": "The blank only adds HfO₂ to HfO₂, which should shift nothing, yet its vacuum step lies 0.26 ± 0.05 V from that of the stack with no layer, for an unknown cause. So the zero of these shifts is unsure by about that much, and those from the blank were mostly more negative than the measured ones. This layer's mean shift is negative from the blank and positive from the stack with no layer, so the calculation doesn't show which way it moves a threshold.", "threshold_shift_of_all_cells_V": {"mean": -0.209, "standard_error": 0.064, "cells": 125, "mean_from_the_stack_with_no_layer": 0.057}, "r2SCAN": {"vacuum_step_hafnia_less_silica_eV": -1.998, "slab_gap_eV": 2.53, "highest_filled_state_shares": {"O": 0.95, "Si": 0.04, "Hf": 0.0, "Ti": 0.0, "Mg": 0.02}, "lowest_empty_state_shares": {"O": 0.23, "Si": 0.01, "Hf": 0.04, "Ti": 0.72, "Mg": 0.0}, "threshold_shift_V": 0.157, "largest_force_left_eV_per_angstrom": 1.284, "dopants": {"Mg": {"effective_coordination_number": 4.11, "oxygen_bond_angstrom": 1.982, "share_of_its_oxygens_on_Si": 0.56, "share_of_its_oxygens_on_Hf": 0.44}, "Ti": {"effective_coordination_number": 4.41, "oxygen_bond_angstrom": 1.878, "share_of_its_oxygens_on_Si": 0.33, "share_of_its_oxygens_on_Hf": 0.67}}, "Si_O_Si_bridges": 42, "oxygens_on_one_Si": 12, "O_O_bonds": 0}, "structure_from_the_learned_potentials": {"cell_angstrom": [10.5, 10.5, 29.0], "elements": "O Si O Si O O Si Si O Si O Si O O O O Si O O O O Si Si O O O Si O O O O O Si O O O O Si O O O O Si O O Si Si Si O O O Si O O Si O O O O O O Si Si O O O O O Si Si Si Si O Hf O O Hf O O O Hf Hf O O O Hf O Hf O Hf O O Hf O O O O Hf O O O O O Hf Hf O O Hf Hf O O Hf Hf O Hf O O Hf O O O O O O O O Hf O Hf O Hf O O O O O O Hf O O O Hf Hf Hf O O O Ti O Ti O O O O Mg O Ti O Mg O O O O Ti Ti Ti", "tags": "0011100001111100010101111001100101010111011010111111001101100000000000111122222221121211112122221211111121212222222221211112222111221212111121111111111111111111111111", "positions_angstrom": [[10.264, 2.8, 5.621], [2.263, 7.018, 7.166], [3.994, 5.606, 12.766], [8.308, 9.304, 14.827], [6.159, 9.639, 11.019], [3.798, 2.827, 8.411], [10.419, 5.594, 7.661], [8.931, 3.667, 6.13], [3.517, 6.931, 6.163], [3.725, 7.213, 12.834], [4.325, 1.02, 10.203], [3.494, 2.387, 9.973], [7.651, 3.964, 11.435], [3.589, 7.662, 11.258], [2.628, 7.058, 8.746], [5.298, 7.05, 7.987], [6.586, 6.3, 8.579], [8.629, 7.723, 14.934], [7.691, 7.498, 8.644], [8.841, 6.385, 10.721], [1.378, 5.684, 6.983], [9.501, 1.137, 13.386], [3.347, 1.142, 13.926], [9.23, 2.395, 10.111], [0.782, 10.362, 11.202], [4.754, 1.205, 6.469], [3.985, 2.627, 6.806], [4.652, 2.022, 14.191], [6.791, 9.445, 14.227], [5.816, 10.239, 8.44], [1.142, 0.468, 6.252], [2.43, 7.63, 13.696], [9.658, 3.0, 8.691], [2.741, 1.186, 12.471], [2.437, 2.69, 6.258], [1.933, 4.13, 13.201], [10.167, 6.987, 8.438], [7.53, 5.57, 11.299], [3.792, 3.543, 11.102], [4.04, 8.213, 16.124], [7.506, 3.908, 5.344], [1.098, 7.932, 10.566], [5.797, 0.3, 10.013], [3.308, 9.922, 7.562], [8.229, 1.66, 12.526], [5.055, 7.336, 6.399], [0.484, 9.322, 10.039], [9.041, 7.454, 9.505], [6.391, 5.829, 10.139], [9.808, 1.624, 14.944], [9.395, 8.964, 9.968], [2.941, 4.618, 12.007], [1.452, 8.335, 6.658], [1.031, 9.946, 8.658], [2.399, 7.022, 10.338], [1.896, 2.092, 10.288], [5.306, 8.948, 6.176], [2.126, 5.525, 10.9], [5.014, 7.887, 13.542], [5.923, 6.235, 5.534], [10.247, 4.506, 8.844], [1.723, 9.815, 7.236], [6.281, 4.722, 6.105], [6.855, 5.044, 7.594], [4.933, 3.802, 6.177], [8.547, 2.899, 7.513], [9.44, 5.187, 6.44], [0.447, 2.175, 8.106], [0.943, 2.064, 6.537], [4.836, 10.209, 7.134], [1.403, 1.278, 11.594], [7.924, 2.393, 11.094], [0.726, 7.84, 19.867], [5.329, 2.09, 16.058], [0.676, 6.413, 23.593], [0.671, 8.855, 23.654], [9.426, 2.467, 23.232], [2.422, 6.462, 21.634], [4.172, 6.412, 23.591], [2.423, 1.215, 21.65], [2.422, 7.708, 23.223], [9.422, 6.777, 19.539], [9.0, 2.763, 17.753], [9.422, 9.187, 21.841], [6.172, 2.771, 17.929], [5.925, 2.467, 23.232], [2.423, 0.033, 17.964], [6.088, 1.671, 19.621], [5.768, 5.392, 18.091], [2.406, 6.58, 19.549], [5.92, 6.466, 21.633], [4.149, 3.59, 16.615], [0.675, 5.05, 22.116], [2.423, 3.933, 21.835], [7.674, 8.855, 23.656], [0.674, 3.612, 23.651], [5.958, 8.397, 18.059], [9.423, 7.711, 23.224], [5.036, 0.132, 16.542], [4.081, 7.864, 19.679], [7.702, 7.856, 19.855], [7.261, 2.094, 15.637], [2.503, 5.039, 18.144], [7.641, 4.375, 18.032], [4.173, 10.302, 22.132], [9.508, 5.319, 18.056], [9.426, 6.463, 21.637], [0.686, 4.077, 18.147], [7.674, 10.303, 22.134], [5.925, 3.938, 21.837], [7.675, 1.17, 23.609], [2.424, 2.465, 23.232], [0.673, 10.302, 22.133], [9.427, 3.933, 21.833], [7.677, 5.049, 22.114], [0.677, 1.168, 23.609], [4.171, 8.853, 23.652], [2.449, 1.43, 19.509], [4.175, 1.167, 23.608], [7.617, 0.257, 19.451], [4.106, 2.69, 19.475], [7.648, 5.378, 19.86], [0.699, 5.329, 19.965], [5.924, 9.191, 21.845], [7.677, 3.612, 23.647], [5.924, 1.219, 21.65], [5.923, 7.709, 23.223], [9.483, 8.239, 18.046], [4.13, 9.166, 18.135], [2.272, 7.924, 17.857], [4.173, 5.049, 22.115], [2.422, 9.188, 21.841], [7.736, 2.74, 19.978], [9.424, 1.214, 21.651], [10.185, 0.651, 17.703], [7.672, 6.415, 23.587], [0.593, 2.697, 19.692], [0.655, 9.22, 18.362], [0.656, 0.09, 19.988], [1.018, 9.548, 16.151], [4.173, 3.61, 23.648], [9.406, 1.594, 19.54], [2.067, 7.919, 15.62], [5.951, 6.861, 19.545], [2.258, 1.408, 15.101], [8.245, 10.066, 16.282], [7.264, 6.267, 12.766], [0.856, 4.666, 14.694], [1.271, 6.142, 15.659], [4.266, 4.212, 18.292], [1.954, 2.344, 17.731], [7.59, 5.154, 16.038], [9.658, 5.095, 14.094], [4.291, 0.133, 19.776], [6.496, 8.454, 12.416], [4.159, 5.362, 20.032], [8.727, 1.438, 16.364], [3.748, 10.074, 14.138], [7.748, 9.134, 18.254], [9.26, 10.037, 13.696], [0.614, 3.625, 16.105], [6.791, 1.61, 10.27], [0.256, 1.797, 12.613], [5.04, 9.272, 15.003], [8.18, 5.962, 14.558], [1.34, 1.025, 16.575]]}, "structure_after_r2SCAN": {"cell_angstrom": [10.5, 10.5, 29.0], "elements": "O Si O Si O O Si Si O Si O Si O O O O Si O O O O Si Si O O O Si O O O O O Si O O O O Si O O O O Si O O Si Si Si O O O Si O O Si O O O O O O Si Si O O O O O Si Si Si Si O Hf O O Hf O O O Hf Hf O O O Hf O Hf O Hf O O Hf O O O O Hf O O O O O Hf Hf O O Hf Hf O O Hf Hf O Hf O O Hf O O O O O O O O Hf O Hf O Hf O O O O O O Hf O O O Hf Hf Hf O O O Ti O Ti O O O O Mg O Ti O Mg O O O O Ti Ti Ti", "tags": "0011100001111100010101111001100101010111011010111111001101100000000000111122222221121211112122221211111121212222222221211112222111221212111121111111111111111111111111", "positions_angstrom": [[10.264, 2.8, 5.621], [2.263, 7.018, 7.166], [4.367, 5.678, 12.51], [8.425, 9.493, 14.758], [6.285, 9.682, 10.975], [3.798, 2.827, 8.411], [10.419, 5.594, 7.661], [8.931, 3.667, 6.13], [3.517, 6.931, 6.163], [3.959, 7.254, 12.616], [4.379, 1.024, 10.192], [3.556, 2.388, 9.962], [7.641, 3.985, 11.503], [3.738, 7.778, 11.086], [2.628, 7.058, 8.746], [5.298, 7.05, 7.987], [6.586, 6.3, 8.579], [8.684, 7.909, 14.896], [7.691, 7.498, 8.644], [8.874, 6.331, 10.667], [1.378, 5.684, 6.983], [9.66, 1.301, 13.393], [3.355, 0.938, 13.743], [9.259, 2.449, 10.127], [0.52, 10.536, 11.108], [4.754, 1.205, 6.469], [3.985, 2.627, 6.806], [4.851, 1.553, 13.809], [6.945, 9.608, 14.072], [5.816, 10.239, 8.44], [1.142, 0.468, 6.252], [2.619, 7.42, 13.5], [9.658, 3.0, 8.691], [2.729, 0.83, 12.301], [2.437, 2.69, 6.258], [2.225, 4.334, 13.172], [10.167, 6.987, 8.438], [7.551, 5.577, 11.276], [3.913, 3.539, 11.068], [4.386, 8.218, 15.927], [7.506, 3.908, 5.344], [1.196, 8.066, 10.63], [5.854, 0.33, 9.991], [3.308, 9.922, 7.562], [8.388, 1.692, 12.474], [5.055, 7.336, 6.399], [0.448, 9.365, 10.036], [9.042, 7.431, 9.486], [6.4, 5.821, 10.134], [10.001, 1.768, 14.981], [9.387, 8.92, 9.99], [3.175, 4.715, 11.917], [1.452, 8.335, 6.658], [1.031, 9.946, 8.658], [2.466, 7.126, 10.321], [1.957, 2.151, 10.279], [5.306, 8.948, 6.176], [2.276, 5.624, 10.891], [5.16, 8.085, 13.308], [5.923, 6.235, 5.534], [10.247, 4.506, 8.844], [1.723, 9.815, 7.236], [6.281, 4.722, 6.105], [6.855, 5.044, 7.594], [4.933, 3.802, 6.177], [8.547, 2.899, 7.513], [9.44, 5.187, 6.44], [0.447, 2.175, 8.106], [0.943, 2.064, 6.537], [4.836, 10.209, 7.134], [1.392, 1.307, 11.521], [7.956, 2.432, 11.096], [1.018, 8.099, 19.553], [5.652, 2.121, 15.576], [0.978, 6.669, 23.23], [0.973, 9.111, 23.292], [9.728, 2.723, 22.869], [2.724, 6.718, 21.271], [4.474, 6.668, 23.228], [2.725, 1.471, 21.287], [2.724, 7.964, 22.86], [9.696, 7.039, 19.204], [9.475, 3.086, 17.436], [9.724, 9.443, 21.478], [6.988, 2.298, 17.31], [6.227, 2.723, 22.869], [2.685, 0.301, 17.67], [6.379, 1.775, 19.237], [6.092, 5.442, 17.815], [2.669, 6.842, 19.182], [6.222, 6.722, 21.271], [4.717, 3.686, 16.296], [0.977, 5.306, 21.753], [2.725, 4.189, 21.472], [7.976, 9.111, 23.294], [0.975, 3.868, 23.288], [6.234, 8.616, 17.793], [9.725, 7.967, 22.862], [5.242, 0.225, 16.247], [4.362, 8.07, 19.379], [7.967, 8.066, 19.557], [7.521, 2.202, 14.95], [2.766, 5.312, 17.711], [7.981, 4.503, 17.82], [4.475, 10.558, 21.77], [9.705, 5.588, 17.741], [9.728, 6.719, 21.275], [0.904, 4.345, 17.769], [7.976, 10.559, 21.772], [6.227, 4.194, 21.474], [7.976, 1.426, 23.246], [2.726, 2.721, 22.87], [0.975, 10.558, 21.77], [9.729, 4.189, 21.47], [7.978, 5.305, 21.751], [0.978, 1.424, 23.246], [4.473, 9.109, 23.29], [2.679, 1.71, 19.112], [4.476, 1.423, 23.245], [7.947, 0.428, 19.417], [4.498, 2.889, 18.926], [7.944, 5.619, 19.564], [0.983, 5.588, 19.579], [6.226, 9.447, 21.482], [7.979, 3.868, 23.284], [6.226, 1.475, 21.287], [6.224, 7.965, 22.86], [9.744, 8.504, 17.759], [4.381, 9.4, 17.863], [2.551, 8.245, 17.544], [4.475, 5.305, 21.753], [2.724, 9.444, 21.479], [7.973, 3.036, 19.516], [9.726, 1.47, 21.289], [10.281, 0.816, 17.528], [7.973, 6.671, 23.224], [0.903, 2.969, 19.412], [0.907, 9.498, 18.066], [0.984, 0.364, 19.67], [1.193, 9.866, 15.871], [4.474, 3.866, 23.286], [9.734, 1.866, 19.242], [2.35, 8.277, 15.322], [6.238, 7.061, 19.197], [2.392, 1.692, 14.82], [8.292, 10.332, 16.167], [7.345, 6.407, 12.688], [1.106, 5.202, 14.429], [1.315, 6.663, 15.545], [4.462, 4.486, 17.905], [2.055, 2.588, 17.353], [7.866, 5.141, 15.759], [9.908, 5.476, 13.761], [4.644, 0.364, 19.442], [6.774, 8.525, 12.325], [4.4, 5.562, 19.646], [8.634, 1.745, 16.248], [3.423, 9.866, 14.297], [8.017, 9.392, 18.041], [9.464, 10.196, 13.71], [0.842, 4.09, 15.745], [6.832, 1.654, 10.256], [0.424, 1.964, 12.639], [5.181, 9.367, 14.807], [8.385, 6.133, 14.392], [1.31, 1.298, 16.176]]}, "run_times": ["melt and quench of 2 cells with the learned potential PET-MAD, 64 runs (166 atoms): 2,293 to 5,733 s each on 4 vCPUs (AMD EPYC, Intel Xeon).", "r²SCAN relaxation, 127 runs (166 atoms): 90 to 1,188 s each on 16 vCPUs (AMD EPYC, Intel Xeon).", "HSE06 single point, 4 runs (166 atoms): 429 to 590 s each on 16 vCPUs (AMD EPYC)."]}